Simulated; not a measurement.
{"formula": "In2Te3", "space_group": "Imm2", "property": "the formation energy and the cohesive energy", "method": {"name": "the RPA on formation and cohesion, starting from the crystal as relaxed in r²SCAN+rVV10", "program": "VASP 6.6.1", "as_run": ["VASP calculated the energy by the RPA, with exact exchange, on r²SCAN's orbitals, for the structure that r²SCAN+rVV10 relaxed, and moved no atom."], "by_quantity": ["formation energy, cohesive energy: RPA"], "in_general": "Exact exchange plus correlation in the random-phase approximation (RPA), on r²SCAN's orbitals, for the relaxed crystal, its elements and most free atoms, without vibrations. It takes metals and magnets. In our tests it missed 41 measured formation enthalpies by 0.05 eV per atom on average, and r²SCAN by 0.07. Twelve light insulators' cohesive energies were 0.1 to 0.4 eV per atom below the measurements in Goldzak et al. (2022). VASP gives the exchange and correlation energies. In a second check, our DFT code repeats them for the crystal and most elements, but no free atom. Our own scripts combine and extrapolate runs with several cutoffs, k-meshes, boxes and frozen cores.", "caveats": ["The error is judged from the changes with the k-mesh and from tests against a second program. The cohesive energy's error also has an allowance for the free atoms, which is largest, and partly a guess, for an open d shell. Both errors leave out the RPA's own error.", "The RPA's orbitals, r²SCAN's and not PBEsol's, were chosen here partly because they matched measured energies and volumes slightly better, in tests that may have included this crystal.", "The real crystal is zinc blende with a third of its In sites empty, at random or in a large superstructure. This is a small ordered model of it, in Imm2."]}, "notes": ["VASP calculated the energy by the RPA, with exact exchange, on r²SCAN's orbitals, for the structure that r²SCAN+rVV10 relaxed, and moved no atom.", "The error is judged from the changes with the k-mesh and from tests against a second program. The cohesive energy's error also has an allowance for the free atoms, which is largest, and partly a guess, for an open d shell. Both errors leave out the RPA's own error. Between two forms of one formula the elements cancel, which usually leaves an error of 0.01 to 0.025 eV per atom. The calculations went as far as 125 k-points for In₂Te₃."], "values": {"formation_energy_by_the_RPA_in_eV_per_atom": -0.4, "cohesive_energy_by_the_RPA_in_eV_per_atom": 2.71}, "structure": {"cell": {"a": 4.377, "b": 13.18, "c": 6.246}, "sites": [["In", "4d", 0, 0.16, 0], ["Te", "2a", 0, 0, 0.2784], ["Te", "4d", 0, 0.3502, 0.2086]], "relaxed_in": "r²SCAN+rVV10", "starting_structure": "a calculated one from the Materials Project"}, "notes_on_the_results": {"notes": ["Formation energy by the RPA: −0.40 ± 0.03 eV per atom, from fcc In (space group Fm-3m) and trigonal Te (space group P3_121), whose energies were found beforehand. Solid In and Te are as r²SCAN+rVV10 relaxed them.", "r²SCAN+rVV10 itself gives a formation energy of −0.411 eV per atom.", "Cohesive energy by the RPA: 2.71 ± 0.06 eV per atom, from free atoms, without zero-point motion. For comparison, it gives 2.47 for fcc In and 2.22 for trigonal Te, in eV per atom.", "r²SCAN+rVV10 itself gives a cohesive energy of 2.97 eV per atom. On the same structure as the RPA, exact exchange alone gives 1.3 eV per atom. All of these leave out spin–orbit coupling, which lowers a free atom of In or Te, whose shell is open. That alone would make a measured cohesive energy lower, by up to about 0.24 eV per atom."], "on_the_method": {"uncertainty_of_the_calculation": {"formation energy": "0.03 eV per atom", "cohesive energy": "0.06 eV per atom"}}}, "run_times": {"this_calculation": ["Choice of k-meshes: 1 s on 4 vCPUs (AMD EPYC).", "VASP, r²SCAN ground state (5 atoms, 2,592 k-points): 5.9 min on 16 vCPUs (AMD EPYC).", "VASP, RPA@r²SCAN total energy with its ground state (5 atoms, 12 k-points, 400 eV cutoff, all bands, 267 eV response cutoff): 43 min on 32 vCPUs (AMD EPYC).", "VASP, EXX@r²SCAN energy with its ground state, 2 runs (5 atoms, 12 k-points): 39 to 63 s each on 16 vCPUs.", "VASP, RPA@r²SCAN total energy at reduced cutoffs with its ground state (5 atoms, 12 k-points, 320 eV cutoff, bands to 128 eV, 87 eV response cutoff): 1.8 min on 16 vCPUs (AMD EPYC).", "VASP, RPA@r²SCAN total energy at reduced cutoffs with its ground state, 2 runs (5 atoms, 320 eV cutoff, bands to 128 eV, 87 eV response cutoff): 8.9 min (4×4×4 k-mesh) and 24 min (5×5×5 k-mesh) on 32 vCPUs (AMD EPYC).", "Together these used 43 vCPU-hours."]}}